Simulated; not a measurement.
{"formula": "Hf3SiO8", "space_group": "I-42m", "property": "point defect", "of": {"defect": "Al on Hf's site", "site": ["Hf", "4d", 0, 0.5, 0.25]}, "method": {"name": "HSE06 supercell at one k-point, with the atoms held where r²SCAN left them after a search in PBEsol, and corrected for its size", "program": "VASP 6.6.1, with our DFT code for the band gap and the permittivities, and pydefect 0.10.1 for the correction", "known_error": "Only two deep acceptors' levels were checked, which were 0.06 and 0.13 eV deeper than measured; it binds localised holes less deeply than our study in r²SCAN, by up to 2 eV in the widest gaps."}, "notes": ["Charges from +1 to −1 were calculated, in a supercell of 96 atoms whose images lie 9.9 Å apart. There, at one mean-value k-point, away from Γ, VASP relaxed nine defect structures with PBEsol, and then, with r²SCAN, the best at each charge that the defect held. A relaxation stops, often at its first step in the second functional, once it is predicted to gain under 4 meV more in the first or 8 meV in the second, and that gain is counted. One that runs out of steps may have up to 50 meV left. The size correction (after Kumagai and Oba) uses a static permittivity of 15 to 22 by axis. Of two sites it is on the one that is lowest at a charge of −1, by 1.48 eV in PBEsol. Its other charges were started only there, and on another site its levels may differ.", "VASP then ran HSE06 on three of the defect's structures and on the perfect cell, with the atoms held. Those are the states that were stable in r²SCAN or might become so, and the hybrid hasn't tested any other charge. The valence-band top is the perfect cell's highest level, moved by r²SCAN's step from its k-point to the true top, and the gap of 6.3 eV is HSE06's by our DFT code. These values leave out spin–orbit coupling, which hardly changes the ground state's gap.", "This Al has no valence electron left to give once the defect's charge is −1, so at +1 the further holes are on the host's atoms, some of which may have formed a new bond. Only the nearest neighbours are listed, so longer bonds may be left out.", "The remaining notes are on the crystal's structure and ground state.", "The gap in r²SCAN is typically 20 to 30% too narrow, by our tests."], "caution": "Some of these results are doubtful; see the notes after them.", "structure": {"cell": {"a": 4.934, "c": 10.405}, "sites": [["Hf", "2a", 0, 0, 0], ["Hf", "4d", 0, 0.5, 0.25], ["Si", "2b", 0, 0, 0.5], ["O", "8i", 0.19, 0.19, 0.1614], ["O", "8i", 0.2026, 0.2026, 0.4162]], "relaxed_in": "r²SCAN", "starting_structure": "an ordered model of a disordered alloy, made by putting other elements into a structure from the Materials Project or the Crystallography Open Database and relaxing it with the learned potential PET-OMat"}, "values": {"host_band_gap_eV": 6.32, "stable_charges": [1, -1], "further_charges_may_be_stable": true, "transition_levels": [{"charges": "+1/-1", "above_valence_band_eV": 0.67, "below_conduction_band_eV": 5.65}]}, "ground_state": {"method": "r²SCAN", "program": "our DFT code", "energy_above_hull_meV_per_atom": 58, "magnetic_order": "none"}, "notes_on_the_results": {"notes": ["As the Fermi level rises through the gap, the defect's charge goes from +1 to −1. (+1/−1) lies 0.67 eV above the valence-band top and 5.65 eV below the conduction-band bottom. It takes more than one electron at once, but there the charge 0 lies 0.06 eV higher, so near that a negative U isn't shown.", "Counting from the valence-band top, the study from r²SCAN's energies, in the same gap, has (+1/0) unsettled at 0.13 eV; (0/−1) at 0.98 eV. That study's energy at a charge of 0 isn't plain r²SCAN's, whose self-interaction tends to spread a carrier. The trapped hole's energy is taken from its orbital, as calculated in the same structure without that carrier.", "At a charge of −1, it has 4 O at 1.83 Å, where Hf had 4 O at 2.02 Å. At a charge of +1, it has 5 O at 1.80 to 2.00 Å, where Hf had 4 O at 2.02 Å, and lies 0.5 Å off the site, and one O atom has moved 1.3 Å off its site.", "At a charge of +1, HSE06 leaves a force of 1.1 eV/Å, net of any in the perfect cell, on an atom, so that state might gain up to some tenths of an eV by relaxing. With self-interaction taken out, the study in r²SCAN traps a hole 0.98 eV from the valence-band top, at a charge of 0. Methods can differ by half an eV or more on such a carrier, even on one structure.", "HSE06 often makes so wide a gap too narrow, by a few tenths of an eV or, in the widest, by over 2 eV, so levels may lie further from one edge or both than is given, and one just inside the true gap may be missed."]}, "run_times": {"this_property": ["Our DFT code, HSE06 single point with band energies (12 atoms, 75 k-points, bands at 5 k-points): 48 s on 16 vCPUs (AMD EPYC).", "Our DFT code, r²SCAN single point with band energies (12 atoms, 147 k-points, bands at 4 k-points): 10 s on 4 vCPUs (AMD EPYC).", "Our DFT code, r²SCAN DFPT Γ-point phonons, permittivity and Born charges with their ground state (12 atoms, 75 k-points, further k-points of its own for the field's response): 17 s on 16 vCPUs (AMD EPYC).", "pydefect, finite-size charge corrections, 17 runs: 2 to 5 s each on 4 vCPUs, summing to 48 s.", "Its runs, timed or not, include those on the perfect crystal, and the semilocal search for the defect's structures."]}}